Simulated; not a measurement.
{"formula": "AgRuO3", "space_group": "R-3", "property": "magnetic ordering temperature, exchange couplings and magnons", "method": {"name": "r²SCAN linear response, with a classical Monte Carlo", "program": "The DFT code and UppASD 6.0.2"}, "notes": ["The spins are turned slightly, with all the electrons free to relax, and the energy is mapped on E = −Σ J e·e over pairs of unit vectors, so a positive J favours parallel spins.", "The magnons are from linear spin-wave theory without anisotropy.", "The Curie–Weiss temperature is much rougher than an ordering temperature, and can have the wrong sign where couplings compete.", "A coupling's neighbours are the number of such pairs that an atom of its first site has, on average.", "With the same couplings, quantum spins S would have mean-field and Curie–Weiss temperatures (S + 1)/S times as large as these classical ones.", "The remaining notes are on the crystal's structure and ground state.", "r²SCAN can choose the wrong magnetic order, or give one to a crystal that really has none."], "caution": "Some of these results are doubtful; see the notes after them.", "structure": {"cell": {"a": 5.244, "c": 15.988}, "sites": [["Ag", "6c", 0, 0, 0.1382], ["Ru", "6c", 0, 0, 0.3377], ["O", "18f", 0.0065, 0.3843, 0.9334]], "relaxed_in": "r²SCAN", "starting_structure": "a calculated one from the Open Quantum Materials Database"}, "values": {"neel_temperature_K": 136, "mean_field_temperature_K": 375, "curie_weiss_temperature_K": -652, "model_keeps_the_order": true, "magnon_bandwidth_meV": 67, "fastest_magnon_speed_km_per_s": 19, "slowest_magnon_speed_km_per_s": 11, "mean_spins_with_what_they_induce_μB": {"Ru": 2.5}, "chief_couplings": [{"pair": "Ru–Ru", "distance_Å": 3.03, "neighbours": 3, "spins": "opposed", "J_meV": -40.4}, {"pair": "Ru–Ru", "distance_Å": 5.19, "neighbours": 1, "spins": "opposed", "J_meV": -2.8}, {"pair": "Ru–Ru", "distance_Å": 5.24, "neighbours": 6, "spins": "parallel", "J_meV": -5.9}, {"pair": "Ru–Ru", "distance_Å": 6.06, "neighbours": 3, "spins": "opposed", "J_meV": -4.3}, {"pair": "Ru–Ru", "distance_Å": 8.01, "neighbours": 3, "spins": "opposed", "J_meV": 1.2}, {"pair": "Ru–Ru", "distance_Å": 8.01, "neighbours": 3, "spins": "opposed", "J_meV": 0.8}]}, "ground_state": {"method": "r²SCAN", "program": "dft", "energy_above_hull_meV_per_atom": 0, "magnetic_order": "antiferromagnetic"}, "notes_on_the_results": {"notes": ["In this calculation it is an insulator.", "All of one atom's couplings add up to: Ru +97.0 meV. In such a sum each counts as positive where it favours this order. The model fades them out between 7 and 14 Å, and each sum is of the faded ones, though the chief couplings are given whole. In the model, parallel spins lie 133 meV per spin above this order, with the structure held.", "In the model this order is stable against every small turn, so no spiral, canting or other order lies lower.", "Couplings that oppose this order cancel 32% of those that favour it. The Monte Carlo's figure is sensitive to errors in that share.", "The response is on a k-mesh of 245 points, with a smearing of 0.05 eV.", "Moments on 4d and 5d elements, here Ru, often shrink when they're turned far, which this model leaves out.", "The remaining notes are on the crystal's structure and ground state.", "Without a U, the gap in r²SCAN of a compound with moments on an open d shell can be several times too narrow.", "The ground state leaves out spin–orbit coupling, which is strong on Ru, and can change or remove the moments, and with them the order and any gap."]}, "run_times": {"this_property": ["r²SCAN single point (10 atoms, 100 k-points, spin-polarised, light settings): 12 s on 4 vCPUs (AMD EPYC).", "r²SCAN single point with exchange couplings (10 atoms, 245 k-points, spin-polarised): 2.7 min on 16 vCPUs (Intel Xeon).", "UppASD, classical Heisenberg Monte Carlo temperature scan with the model's ground state and spin waves (2 spins and 182 couplings per cell, supercells of some thousands of spins): 2.0 min on 2 vCPUs (AMD EPYC).", "Together these used 48 vCPU-minutes."]}}